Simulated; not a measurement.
{"formula": "La2PdSi3", "space_group": "Fmmm", "property": "electric field gradients and quadrupole couplings", "method": {"name": "r²SCAN", "program": "our DFT code", "known_error": "In our tests on 74 crystals, 83 quadrupole couplings of various elements lay typically 10% from the measured ones, and within 25% four times in five, though small ones can be far off."}, "notes": ["The gradients are for atoms at rest. Vzz is the tensor's principal value of largest size. A coupling is the size of eQVzz/h, for the isotope's tabulated quadrupole moment Q (Stone, IAEA, INDC(NDS)-0833, 2021). A site's number counts its element's sites in the structure's order.", "The gradient at Pd is what is left of large parts that cancel. In our repeats of gradients over 0.3 × 10²¹ V/m² that passed our other checks, our DFT code's and VASP's sizes differed by over a quarter at 3 of 36 sites of Pd and 12 of 55 of Pt."], "caution": "Some of these results are doubtful; see the notes after them.", "values": {"sites": {"La1": {"Vzz_1e21_V_per_m2": -3.64, "asymmetry": 0.16, "Vzz_axis": "along b", "isotope": "139La", "quadrupole_coupling_size_MHz": 18.1, "highest_NQR_line_MHz": 3.88}, "La2": {"Vzz_1e21_V_per_m2": -1.27, "asymmetry": 0.61, "Vzz_axis": "along b", "isotope": "139La", "quadrupole_coupling_size_MHz": 6.31, "highest_NQR_line_MHz": 1.3}, "Pd": {"Vzz_1e21_V_per_m2": 12.7, "asymmetry": 0.03, "isotope": "105Pd", "quadrupole_coupling_size_MHz": 202, "highest_NQR_line_MHz": 60.7}, "Si1": {"Vzz_1e21_V_per_m2": 2.1, "asymmetry": 0.01}, "Si2": {"Vzz_1e21_V_per_m2": 2.11, "asymmetry": 0.05}}}, "structure": {"cell": {"a": 8.332, "b": 8.832, "c": 14.389}, "sites": [["La", "8f", 0.25, 0.25, 0.25], ["La", "8h", 0, 0.2463, 0], ["Pd", "8i", 0, 0, 0.333], ["Si", "8i", 0, 0, 0.165], ["Si", "16n", 0.2486, 0, 0.0828]], "relaxed_in": "r²SCAN", "starting_structure": "a calculated one from the Alexandria database"}, "ground_state": {"method": "r²SCAN", "program": "our DFT code", "energy_above_hull_meV_per_atom": 0, "magnetic_order": "none"}, "notes_on_the_results": {"notes": ["At Pd, Si1 and Si2, a coarser mesh of k-points may change the gradient by up to a quarter, or by 0.04 × 10²¹ V/m² where it is small."]}, "run_times": {"this_property": ["Our DFT code, r²SCAN single point with electric field gradients, 2 runs (12 atoms): 11 s (360 k-points) and 20 s (768 k-points) on 16 vCPUs (AMD EPYC)."]}}